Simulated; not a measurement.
{"formula": "MnCrSbF6", "space_group": "C2/c", "property": "electric field gradients and quadrupole couplings", "method": {"name": "r²SCAN+U (U = 1.7 eV on Mn and 1 eV on Cr)", "program": "dft", "known_error": "In our tests on 74 crystals, none a known magnet or with a U, 83 quadrupole couplings lay typically 10% from the measured ones, but small ones can be far off, and in four salts with nearly degenerate d orbitals Fe's Mössbauer splittings were mostly 1.6 to 3 times too large."}, "notes": ["The gradients are for atoms at rest. Vzz is the tensor's principal value of largest size. A coupling is the size of eQVzz/h, for the isotope's tabulated quadrupole moment Q (Stone, IAEA, INDC(NDS)-0833, 2021). A site's number counts its element's sites in the structure's order.", "Spin–orbit coupling is left out, which can move the gradients at and beside Sb. In our tests it moved some heavy elements' by next to nothing, and Bi's in Bi₂Se₃ by over half.", "The gradients are those of the magnetic state, whose order, uneven filling of the orbitals or slight distortion can give a site a gradient or an asymmetry that the structure's symmetry forbids. Where it makes a site's atoms differ, the largest is given. An NQR line leaves out the hyperfine field of that order, which would split it.", "The remaining notes are on the crystal's structure and ground state.", "In our tests on five chlorides and bromides, the gap in r²SCAN with a U was up to 1.5 eV too narrow. We have tested no fluoride, whose gap may be several eV too narrow.", "r²SCAN+U can choose the wrong magnetic order, or give one to a crystal that really has none.", "With a U, an order of the d orbitals can distort a crystal far more than it really does."], "caution": "Some of these results are doubtful; see the notes after them.", "structure": {"cell": {"a": 6.054, "b": 9.086, "c": 10.884, "beta": 101.6}, "sites": [["Mn", "4e", 0, 0.3408, 0.25], ["Cr", "4e", 0, 0.6807, 0.25], ["Sb", "4a", 0, 0, 0], ["F", "8f", 0.0865, 0.4794, 0.6512], ["F", "8f", 0.1024, 0.1837, 0.1323], ["F", "8f", 0.1389, 0.1649, 0.654]], "relaxed_in": "r²SCAN+U (U = 1.7 eV on Mn and 1 eV on Cr)", "starting_structure": "a calculated one from the Alexandria database"}, "values": {"sites": {"Mn": {"Vzz_1e21_V_per_m2": 5.07, "asymmetry": 0.39, "isotope": "55Mn", "quadrupole_coupling_size_MHz": 40.5, "highest_NQR_line_MHz": 11.8}, "Cr": {"Vzz_1e21_V_per_m2": -3.01, "asymmetry": 0.48, "isotope": "53Cr", "quadrupole_coupling_size_MHz": 10.9, "highest_NQR_line_MHz": 5.66}, "Sb": {"Vzz_1e21_V_per_m2": -82.3, "asymmetry": 0.15, "Vzz_axis": "at 88° to its shortest bond (to F)", "isotope": "121Sb", "quadrupole_coupling_size_MHz": 1081, "highest_NQR_line_MHz": 323}, "F1": {"Vzz_1e21_V_per_m2": 5.13, "asymmetry": 0.81}, "F2": {"Vzz_1e21_V_per_m2": 7.93, "asymmetry": 0.41}, "F3": {"Vzz_1e21_V_per_m2": -7.21, "asymmetry": 0.85}}}, "ground_state": {"method": "r²SCAN+U", "program": "dft", "energy_above_hull_meV_per_atom": 306, "magnetic_order": "antiferromagnetic"}, "notes_on_the_results": {"notes": ["By Löwdin's projections, Sb's p orbital along the axis of Vzz holds 1.07 electrons, and the two across it 0.37 each on average. These counts move charge from anions to cations, so they compare only between sites with like neighbours, and to about 0.03 electron. In our tests such counts followed large changes of a gradient, but not always those of about 10%.", "Where the asymmetry is near 1, Vzz's sign and axis say little.", "The remaining notes are on the crystal's structure and ground state.", "The crystal's relaxation began in space group P-31c with 18 atoms in the primitive cell, and didn't keep that symmetry.", "Started from a learned potential's guess instead, DFT relaxes the crystal into another form, with space group C2/c and 16.65 Å³ per atom, which is 9 meV per atom lower.", "Another structure of this formula, one from Alexandria in space group C2/c too but with its atoms arranged differently, lies 9 meV per atom below the crystal.", "The electrons with a U may settle in several states, and this is the lowest that a search found in this cell."]}, "run_times": {"this_property": ["r²SCAN+U single point with electric field gradients (36 atoms, 72 k-points, spin-polarised): 2.1 min on 16 vCPUs (AMD EPYC).", "r²SCAN+U single point (36 atoms, 72 k-points, spin-polarised): 2.4 min on 16 vCPUs (AMD EPYC).", "Together these used 71 vCPU-minutes."]}}